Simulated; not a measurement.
{"material": "amorphous Sc₀.₅Si₀.₅O₁.₅N₀.₁₇ on GaN", "family": "amorphous insulators on GaN and silicon carbide", "design": {"channel": "GaN", "host": "Sc", "guest": "Si", "share": 0.5, "nitrogen": 0.1}, "what": "one cell of amorphous Sc₀.₅Si₀.₅O₁.₅N₀.₁₇", "formula": "Sc21N7O63Si21", "method": "Quenched from the melt with the learned potential PET-MAD, which also gave the vibrations, and relaxed with its cell in r²SCAN (our DFT code). The gap with vibrations is from one snapshot, so its difference from the gap at rest is noisy. A gap is at Γ. It passes over one filled level for every 20 anions, and up to as many empty ones that are spread over fewer than ten atoms. The optical permittivity is from r²SCAN in VASP.", "check_against_measurements": {"summary": "Barriers for holes were compared with 18 photoemission values from three groups, mostly of simple oxides on GaN. A change of insulator within one group's values was 0.63 eV off, against 1.03 eV for predicting no change, but among the metal oxides alone it was hardly better than predicting no change. Barriers for electrons failed the same check (1.6 eV off, no better than no change), and oxynitrides, the interface's own dipole and the other properties are unchecked.", "properties": {"barrier for holes": {"bar": "missed, with an error in a change of 0.63 eV, where 0.5 was allowed and predicting no change gives 1.03", "least_change_taken_as_resolved": "0.65 eV"}}, "failed": {"barrier for electrons": "an error in a change of 1.63 eV, against a bar of 0.50 and 1.60 for predicting no change"}}, "known_limit": "Against 12 measured cases on GaN and SiC, ten of this method's conduction edges were within about 0.8 eV, as often high as low. MgO's was about 3 eV too low, and that of an oxide of Al and Ti 1.5 eV too high. So a change in the barrier for electrons between insulators was no better than predicting none.", "caveats": ["By our own rule, a cell is partly crystallised if its cations' strongest Bragg peak is over half a perfect crystal's. Glassy ones have 0.15 to 0.4 of it, and some lie between.", "The hybrid's gaps of these glasses can miss those of real films by about 2 eV either way. Silica's is 9.9 eV against a measured 8.9 (Afanas'ev and Stesmans, 2000), and MgO's barriers on GaN are 2.3 eV for holes and 0.1 for electrons, against a measured 1.2 and 2.8 (Supardan and colleagues, 2019)."], "quench_ps": 13.8, "partly_crystallised": false, "density_g_cm3": 2.889, "optical_permittivity_zz": 3.127, "gap_ev": {"r2scan": 4.278, "hse06": 4.991, "dielectric_dependent_pbe0": 6.422, "dielectric_dependent_pbe0_with_vibrations": 6.394}, "cations": {"Sc": {"anions_around": 5.524, "median_bond_angstrom": 2.109}, "Si": {"anions_around": 4.0, "median_bond_angstrom": 1.643}}, "largest_force_left_ev_angstrom": 0.039, "structure_from_learned_potential": {"lattice_angstrom": [[11.509, 0.0, 0.0], [0.0, 11.509, 0.0], [0.0, 0.0, 11.509]], "sites_fractional": [["O", 0.1451, 0.5464, 0.2966], ["Sc", 0.3857, 0.03, 0.3044], ["Sc", 0.6397, 0.2885, 0.6954], ["Sc", 0.9751, 0.7823, 0.3925], ["Si", 0.8594, 0.7504, 0.9073], ["O", 0.9847, 0.3492, 0.8835], ["O", 0.9436, 0.1075, 0.5184], ["O", 0.5479, 0.9534, 0.7464], ["Si", 0.0486, 0.7933, 0.0562], ["N", 0.6929, 0.041, 0.4074], ["O", 0.5409, 0.6742, 0.8045], ["Si", 0.2837, 0.5668, 0.2922], ["Sc", 0.9404, 0.0568, 0.0916], ["O", 0.8105, 0.3016, 0.7193], ["O", 0.813, 0.0754, 0.2059], ["O", 0.0216, 0.4686, 0.0669], ["O", 0.0891, 0.1268, 0.1491], ["O", 0.3474, 0.7891, 0.6134], ["O", 0.3025, 0.1832, 0.2402], ["Sc", 0.4285, 0.7337, 0.1264], ["Si", 0.5689, 0.1027, 0.4603], ["Si", 0.244, 0.6558, 0.9228], ["Sc", 0.6166, 0.4907, 0.0896], ["Sc", 0.4666, 0.294, 0.2401], ["O", 0.8563, 0.3514, 0.2585], ["O", 0.1641, 0.0911, 0.5806], ["Si", 0.1619, 0.2023, 0.2455], ["O", 0.0773, 0.811, 0.198], ["O", 0.851, 0.8917, 0.3383], ["Sc", 0.2567, 0.6565, 0.531], ["O", 0.9415, 0.833, 0.8175], ["Si", 0.6126, 0.7201, 0.9177], ["O", 0.8928, 0.6291, 0.8499], ["O", 0.0064, 0.5114, 0.7086], ["O", 0.5754, 0.1895, 0.1585], ["O", 0.9432, 0.8315, 0.5524], ["Si", 0.5263, 0.5751, 0.7036], ["N", 0.025, 0.0585, 0.7765], ["Si", 0.1593, 0.0605, 0.7196], ["O", 0.3412, 0.349, 0.7728], ["Si", 0.0588, 0.4287, 0.6099], ["O", 0.1155, 0.1887, 0.3798], ["Sc", 0.6968, 0.7064, 0.2349], ["Si", 0.2833, 0.4722, 0.738], ["O", 0.2308, 0.3012, 0.9737], ["O", 0.9915, 0.4709, 0.4923], ["O", 0.6873, 0.835, 0.5763], ["N", 0.5444, 0.8094, 0.0087], ["Si", 0.75, 0.9797, 0.2903], ["Sc", 0.0125, 0.4702, 0.2373], ["O", 0.678, 0.896, 0.1922], ["O", 0.0501, 0.2847, 0.5971], ["O", 0.4882, 0.1766, 0.3678], ["O", 0.1213, 0.3311, 0.2059], ["O", 0.2245, 0.1615, 0.7875], ["Sc", 0.6807, 0.0093, 0.8316], ["Si", 0.202, 0.8054, 0.2853], ["O", 0.4746, 0.3778, 0.0528], ["O", 0.3499, 0.6205, 0.0137], ["O", 0.2984, 0.7564, 0.8397], ["O", 0.5941, 0.1855, 0.5701], ["O", 0.6154, 0.0333, 0.0035], ["N", 0.2988, 0.7077, 0.2423], ["O", 0.9178, 0.6205, 0.3556], ["Si", 0.5734, 0.9288, 0.0868], ["O", 0.4603, 0.938, 0.1741], ["O", 0.668, 0.6058, 0.9772], ["Sc", 0.96, 0.6988, 0.6804], ["Si", 0.0708, 0.1674, 0.5087], ["Sc", 0.5117, 0.8753, 0.6103], ["N", 0.2176, 0.5246, 0.8579], ["O", 0.144, 0.7218, 0.6692], ["O", 0.3366, 0.5627, 0.4227], ["O", 0.4146, 0.1784, 0.9093], ["O", 0.6776, 0.7, 0.3966], ["O", 0.3835, 0.5583, 0.6827], ["Sc", 0.3192, 0.4456, 0.0436], ["Si", 0.7513, 0.4394, 0.2946], ["Sc", 0.9034, 0.1623, 0.6826], ["Si", 0.2506, 0.8043, 0.7174], ["O", 0.7049, 0.3438, 0.0258], ["O", 0.7882, 0.0368, 0.6867], ["O", 0.1994, 0.4631, 0.6175], ["O", 0.7613, 0.5458, 0.2019], ["N", 0.8213, 0.6323, 0.5786], ["O", 0.2232, 0.9383, 0.7365], ["O", 0.05, 0.9286, 0.9931], ["O", 0.8563, 0.0112, 0.9328], ["O", 0.7299, 0.798, 0.8757], ["O", 0.9032, 0.7692, 0.0423], ["Sc", 0.8153, 0.9581, 0.5332], ["Sc", 0.8189, 0.2998, 0.9009], ["Sc", 0.5575, 0.2138, 0.9872], ["Si", 0.8722, 0.5488, 0.4714], ["O", 0.5838, 0.4509, 0.7234], ["O", 0.3445, 0.4605, 0.2167], ["O", 0.6648, 0.1941, 0.8459], ["O", 0.5727, 0.6458, 0.5891], ["N", 0.1167, 0.6927, 0.9821], ["O", 0.4759, 0.9917, 0.4778], ["Sc", 0.0308, 0.5219, 0.8951], ["Sc", 0.0578, 0.2976, 0.0352], ["O", 0.8932, 0.2152, 0.045], ["O", 0.2451, 0.9373, 0.2997], ["Sc", 0.7476, 0.2396, 0.1666], ["Si", 0.9725, 0.9634, 0.8694], ["Si", 0.3037, 0.2443, 0.8638], ["Si", 0.6951, 0.6988, 0.536], ["O", 0.7655, 0.464, 0.4313], ["O", 0.5513, 0.6335, 0.1871], ["O", 0.1497, 0.7636, 0.4134], ["O", 0.6292, 0.3791, 0.2597]]}, "structure_after_r2scan": {"lattice_angstrom": [[11.465, 0.071, -0.29], [0.071, 11.4, 0.057], [-0.29, 0.057, 11.619]], "sites_fractional": [["O", 0.1366, 0.5521, 0.2767], ["Sc", 0.3893, 0.0297, 0.2984], ["Sc", 0.6328, 0.2885, 0.6929], ["Sc", 0.9834, 0.7932, 0.4018], ["Si", 0.8581, 0.7499, 0.9048], ["O", 0.9811, 0.34, 0.8799], ["O", 0.9349, 0.1095, 0.5157], ["O", 0.5459, 0.9575, 0.7426], ["Si", 0.0539, 0.7921, 0.0535], ["N", 0.6945, 0.0412, 0.4021], ["O", 0.5377, 0.6764, 0.8069], ["Si", 0.2776, 0.5638, 0.2894], ["Sc", 0.939, 0.0492, 0.0895], ["O", 0.8023, 0.301, 0.7213], ["O", 0.8177, 0.0687, 0.205], ["O", 0.0126, 0.4622, 0.0569], ["O", 0.0884, 0.1197, 0.1484], ["O", 0.346, 0.7889, 0.6161], ["O", 0.2983, 0.182, 0.2437], ["Sc", 0.438, 0.7326, 0.1348], ["Si", 0.5726, 0.1024, 0.4552], ["Si", 0.2467, 0.6578, 0.9244], ["Sc", 0.6242, 0.494, 0.091], ["Sc", 0.4709, 0.297, 0.2357], ["O", 0.8632, 0.3387, 0.2654], ["O", 0.1565, 0.096, 0.5813], ["Si", 0.1577, 0.1978, 0.2472], ["O", 0.0832, 0.8136, 0.1934], ["O", 0.8471, 0.8848, 0.3396], ["Sc", 0.2569, 0.6504, 0.5354], ["O", 0.936, 0.8336, 0.8154], ["Si", 0.6121, 0.722, 0.9205], ["O", 0.8913, 0.6282, 0.8478], ["O", 0.0058, 0.5075, 0.7109], ["O", 0.5795, 0.1875, 0.1583], ["O", 0.9448, 0.8331, 0.5574], ["Si", 0.5244, 0.5791, 0.7065], ["N", 0.0253, 0.0581, 0.7734], ["Si", 0.1576, 0.0636, 0.7187], ["O", 0.3505, 0.3497, 0.7887], ["Si", 0.0591, 0.4344, 0.6091], ["O", 0.1071, 0.1834, 0.3768], ["Sc", 0.721, 0.7046, 0.2541], ["Si", 0.2865, 0.4714, 0.7461], ["O", 0.2284, 0.3007, 0.9746], ["O", 0.0037, 0.5036, 0.4948], ["O", 0.6846, 0.8383, 0.5788], ["N", 0.5408, 0.808, 0.0078], ["Si", 0.7493, 0.9788, 0.2881], ["Sc", 0.0051, 0.4662, 0.2223], ["O", 0.6779, 0.8922, 0.192], ["O", 0.0383, 0.2934, 0.5828], ["O", 0.4916, 0.1787, 0.3616], ["O", 0.115, 0.3274, 0.2038], ["O", 0.2219, 0.1701, 0.782], ["Sc", 0.6801, 0.0121, 0.8298], ["Si", 0.2076, 0.8035, 0.2848], ["O", 0.4763, 0.379, 0.0564], ["O", 0.355, 0.6223, 0.0184], ["O", 0.2978, 0.7573, 0.841], ["O", 0.5985, 0.1826, 0.566], ["O", 0.6196, 0.0316, 0.0027], ["N", 0.3054, 0.7051, 0.2446], ["O", 0.8976, 0.6458, 0.3613], ["Si", 0.5726, 0.928, 0.0837], ["O", 0.4612, 0.9389, 0.1679], ["O", 0.6746, 0.6062, 0.977], ["Sc", 0.9592, 0.6984, 0.6835], ["Si", 0.0609, 0.1702, 0.5035], ["Sc", 0.5082, 0.8762, 0.6087], ["N", 0.2207, 0.5248, 0.8611], ["O", 0.1443, 0.7208, 0.6669], ["O", 0.3207, 0.5517, 0.4244], ["O", 0.4069, 0.1661, 0.924], ["O", 0.6639, 0.6983, 0.4031], ["O", 0.3806, 0.5588, 0.686], ["Sc", 0.3197, 0.4472, 0.0425], ["Si", 0.7613, 0.431, 0.2979], ["Sc", 0.9006, 0.1675, 0.6793], ["Si", 0.2512, 0.805, 0.7162], ["O", 0.7046, 0.3425, 0.0267], ["O", 0.7872, 0.0405, 0.6867], ["O", 0.2006, 0.4575, 0.626], ["O", 0.7791, 0.5379, 0.2056], ["N", 0.816, 0.6324, 0.584], ["O", 0.2265, 0.9413, 0.7341], ["O", 0.0532, 0.9279, 0.9892], ["O", 0.8582, 0.0152, 0.9256], ["O", 0.7265, 0.8011, 0.8769], ["O", 0.908, 0.7696, 0.0383], ["Sc", 0.8114, 0.9592, 0.5368], ["Sc", 0.813, 0.2992, 0.9016], ["Sc", 0.5564, 0.2134, 0.9879], ["Si", 0.8708, 0.5622, 0.4733], ["O", 0.5843, 0.4537, 0.7248], ["O", 0.3422, 0.4589, 0.2166], ["O", 0.6567, 0.1966, 0.8453], ["O", 0.5658, 0.6526, 0.594], ["N", 0.1196, 0.6899, 0.9813], ["O", 0.4798, 0.9915, 0.4714], ["Sc", 0.031, 0.5163, 0.8918], ["Sc", 0.0569, 0.2887, 0.0321], ["O", 0.8911, 0.2112, 0.0452], ["O", 0.25, 0.9359, 0.3017], ["Sc", 0.7517, 0.2348, 0.166], ["Si", 0.9728, 0.9645, 0.8654], ["Si", 0.3019, 0.2422, 0.8707], ["Si", 0.6885, 0.7007, 0.5407], ["O", 0.7791, 0.4612, 0.4319], ["O", 0.5711, 0.6346, 0.1878], ["O", 0.1578, 0.7604, 0.411], ["O", 0.6359, 0.3783, 0.2591]]}, "run_times": ["r²SCAN and HSE06 on the channel's crystal in our DFT code (4 atoms): 11 s on 16 vCPUs (Intel Xeon).", "melt, quench and vibrations of the glass with PET-MAD, 6 runs (112 atoms): 2,454 to 2,756 s each on 4 vCPUs (AMD EPYC).", "r²SCAN relaxation of the glass in our DFT code, 6 runs (112 atoms): 258 to 457 s each on 16 vCPUs (Intel Xeon).", "levels of the glass in our DFT code, once with HSE06 and twice with dielectric-dependent PBE0, 6 runs (112 atoms): 338 to 766 s each on 16 vCPUs (Intel Xeon).", "melt and quench of the insulator on the channel with PET-MAD, 10 runs (294 atoms): 1,019 to 3,264 s each on 16 vCPUs (AMD EPYC, Intel Xeon).", "r²SCAN relaxation of the stack in our DFT code, 10 runs (384 atoms): 346 to 936 s each on 16 vCPUs (Intel Xeon)."]}